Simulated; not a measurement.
{"layers_of": "NO", "formula": "NO", "series": "Only the coverage changes.", "face": "Ni₂Al₃(10-11)", "about": "Part of a network of reactions for the thermal atomic layer deposition of Ni2Al3 on itself. The slab was cut from the crystal at rev-vdW-DF2's lattice (a = 4.023, c = 4.895 Å), and is 8.5 Å thick, with its lowest 56% of atoms held and Al outermost. In rev-vdW-DF2 it had the lowest surface energy of 27 endings of 9 low-index faces that aren't polar, each in its smallest cell, at chemical potentials midway between those of the film's equilibria with its two neighbouring solids. In rev-vdW-DF2's tests of this slab with Cl, CO and an adatom, a finer k-mesh than the energies' moved an energy of adsorption by up to 0.01 eV (0.9%), a wider cell (where the site was the same) by 0.01 eV (0.9%), and more held layers by 0.04 eV (2.9%), where the percentages are of those energies' mean size.", "method": "Plane-wave PAW DFT in our DFT code. rev-vdW-DF2 made the structures and vibrations, from starts that learned potentials proposed, and r²SCAN+rVV10, optB88-vdW and RPBE are single points on those structures. optB88-vdW is close kin to rev-vdW-DF2, so their agreement shows little. RPBE has no dispersion, so it binds large fragments too weakly, to the slab and to each other. A star marks what is adsorbed. Energies are electronic, with no zero-point energy unless they say so. PET-MAD ran with D3 dispersion. The slab is Al60Ni30, with its lowest 50 atoms held, in a cell of 1.21 nm² by 25 Å, with a dipole correction. Its k-mesh is 2×2 shifted for structures and 3×3 for energies, which are extrapolated from a Gaussian smearing of 0.2 eV. Each energy had a search for lower electronic states. rev-vdW-DF2's also tested for a magnet, and the other methods have spin only where it found one. Each layer is the lowest that was found with every copy whole and touching the slab, and with no atom of the slab over about 1.8 Å from its site. It has to repeat with the cell, so an order that doesn't fit is missed. Copies may not come within bonding distance, of about 1.25 single bonds, except by metal, Si or B atoms, or as bare P. Nothing here tests a layer against breaking up, or against a compound of the film.", "known_errors": ["Against 9 binding energies of H, O and small molecules on Ru, Rh and Ir, derived from measurements, the mean absolute error was 0.33 eV (29% of the mean size) in rev-vdW-DF2, 0.49 (43%) in r²SCAN+rVV10, 0.33 (29%) in optB88-vdW and 0.29 (25%) in RPBE. In rev-vdW-DF2, all of them were too strong. RPBE's error is mostly that of NH₃ and two alkanes, which it binds too weakly or not at all. In rev-vdW-DF2, 7 differences between them of over 0.2 eV (0.61 on average) were 25% off, and 100% had the right sign. So rev-vdW-DF2 missed our pass mark (0.2 eV and 25%, with differences under 50% off and 85% right in sign). Trends between faces are barely tested. No measured case had a halogen, a precursor or a large ligand, or was on Mo or a compound.", "Against the 7 densest layers seen in vacuum on Ru and Rh, the mean absolute error was 0.10 of a layer (17% of the mean size) in rev-vdW-DF2, 0.14 (23%) in r²SCAN+rVV10, 0.10 (17%) in optB88-vdW and 0.08 (14%) in RPBE. Ours end where one more molecule binds by under 30 kT, partly at assumed temperatures, and Cl's and Br's were 56% and 31% too dense in rev-vdW-DF2, though slow sticking may limit the measured ones. Against 2 measured falls of binding with coverage on Ru, the mean absolute error was 0.18 eV (41% of the mean size) in rev-vdW-DF2, 0.15 (34%) in r²SCAN+rVV10, 0.18 (40%) in optB88-vdW and 0.07 (16%) in RPBE. So rev-vdW-DF2 met our pass mark (20% in the layers, and 0.2 eV and 50% in the falls). No measured case was of a large ligand, or on Mo or a compound.", "For 42 random fragments and faces, a search twice as long from another seed differed by 0.010 eV a copy on average over 216 counts (4% of their mean change with coverage), and 0.24 at worst, where no atom of the slab had moved by over 0.8 Å. Where one had, it was 0.037 eV a copy on average over 69 counts (11% of their mean change with coverage), and 0.23 at worst.", "In 54 random cases with no spin in the narrower cells, VASP's r²SCAN+rVV10 gave the changes in a copy's mean energy with coverage within 0.011 eV of this program's on average (2.4% of their mean size), and 0.05 eV at worst."], "search": "At each count the learned potential PET-MAD began 64 to 112 relaxations, of ordered and random arrangements and of changes to the lowest. Another learned potential also ranked the lowest, with short anneals. DFT relaxed up to 4 of each count, and a lower one may exist.", "reaction": "NO(g) → NO*", "how_to_read": "A further copy's energy is the mean for those added since the row before. Structures have z from the clean slab's highest atom. Only the last listed copy vibrates, with everything else still, and it needn't be a typical one.", "clean_face_in_rev-vdW-DF2": {"sides_Å": [[11.72, 0.0], [-5.55, 10.32]], "repeats_of_its_smallest_cell": 5, "work_function_eV": 3.87, "highest_atoms_Å": "Ni -1.27 9.65 -1.27; Ni 0.83 1.39 -1.27; Ni 2.19 7.58 -1.27; Ni 5.64 5.52 -1.28; Ni 9.09 3.45 -1.27; Ni 6.43 2.92 -1.21; Ni 2.98 4.98 -1.21; Ni 9.88 0.86 -1.21; Ni -3.93 9.11 -1.21; Ni -0.48 7.05 -1.21; Al 5.34 1.11 0.00; Al 1.90 3.17 0.00; Al 3.25 9.36 0.00; Al 6.70 7.30 0.00; Al -1.56 5.23 0.00; Al 7.98 1.59 -0.06; Al 4.53 3.67 -0.06; Al 5.88 9.85 -0.06; Al -2.38 7.78 -0.06; Al 1.07 5.72 -0.06; Al 0.63 8.89 -0.01; Al 2.72 0.63 0.00; Al 4.08 6.82 0.00; Al 7.53 4.76 -0.01; Al -0.73 2.70 -0.01"}, "layers": [{"copies": 1, "per_nm²": 0.8, "each_further_copy_eV": {"rev-vdW-DF2": -4.19, "r²SCAN+rVV10": -4.41, "optB88-vdW": -4.34, "RPBE": -3.33, "range": "1.08 eV, 27% of their mean size (0.22 eV without RPBE)", "signs": "agree"}, "in_rev-vdW-DF2": {"copies_by_their_bonds": {"N to 2 Al; O to 2 Al": 1}, "bonds_to_the_slab_Å": {"N–Al": "1.85 to 1.88", "O–Al": "1.85 to 1.90"}, "mean_bader_charge_e": -2.53, "work_function_eV": 4.07, "largest_move_of_a_slab_atom_Å": 0.24, "the_last_copy's_wavenumbers_cm-1": "220 375 398 459 616 636", "structure_Å": "N 0.87 4.37 1.04; O -0.64 4.03 1.14"}}, {"copies": 5, "per_nm²": 4.1, "each_further_copy_eV": {"rev-vdW-DF2": -4.09, "r²SCAN+rVV10": -4.32, "optB88-vdW": -4.23, "RPBE": -3.18, "range": "1.14 eV, 29% of their mean size (0.23 eV without RPBE)", "signs": "agree"}, "mean_of_all_copies_eV": {"rev-vdW-DF2": -4.11, "r²SCAN+rVV10": -4.33, "optB88-vdW": -4.25, "RPBE": -3.21}, "in_rev-vdW-DF2": {"copies_by_their_bonds": {"N to 2 Al; O to 2 Al": 5}, "bonds_to_the_slab_Å": {"N–Al": "1.83 to 1.86", "O–Al": "1.85 to 1.87"}, "to_the_nearest_other_copy_Å": "2.84 to 3.15", "mean_bader_charge_e": -2.5, "work_function_eV": 5.11, "largest_move_of_a_slab_atom_Å": 0.24, "the_last_copy's_wavenumbers_cm-1": "207 386 423 473 649 712", "structure_Å": "N 3.78 1.50 0.99; O 3.45 2.99 1.12; N -3.93 6.09 1.00; O -2.46 6.49 1.11; N -0.47 4.06 0.99; O 0.99 4.46 1.13; N 5.62 8.50 0.99; O 4.15 8.09 1.14; N 6.93 0.73 0.97; O 7.27 -0.76 1.14"}}, {"copies": 7, "per_nm²": 5.8, "mean_of_all_copies_eV": {"rev-vdW-DF2": -3.85, "r²SCAN+rVV10": -4.04, "optB88-vdW": -3.99, "RPBE": -2.94}, "in_rev-vdW-DF2": {"copies_by_their_bonds": {"N to 2 Al; O to 2 Al": 3, "N to 4 Al; O to 2 Al": 2, "N to 3 Al and 1 Ni; O to 2 Al": 2}, "bonds_to_the_slab_Å": {"N–Al": "1.83 to 2.46", "N–Ni": "1.95 to 1.96", "O–Al": "1.84 to 1.90"}, "to_the_nearest_other_copy_Å": "2.74 to 2.96", "mean_bader_charge_e": -2.52, "work_function_eV": 5.22, "largest_move_of_a_slab_atom_Å": 0.85, "the_last_copy_is_bonded": "N to 3 Al and 1 Ni; O to 2 Al", "the_last_copy's_wavenumbers_cm-1": "263 370 434 476 604 714", "structure_Å": "N -0.16 4.28 0.66; O 1.06 4.75 1.53; N 8.69 6.06 0.63; O 8.51 7.34 1.54; N 6.47 -0.08 1.00; O 7.92 0.37 1.13; N 3.77 2.88 1.41; O 3.91 1.40 1.07; N 4.34 8.34 0.94; O 5.69 8.81 1.50; N 1.33 1.89 0.27; O 0.20 1.37 1.25; N 5.91 6.18 0.29; O 6.02 4.97 1.29"}}, {"copies": 10, "per_nm²": 8.3, "mean_of_all_copies_eV": {"rev-vdW-DF2": -3.66, "r²SCAN+rVV10": -3.85, "optB88-vdW": -3.8, "RPBE": -2.7}, "in_rev-vdW-DF2": {"copies_by_their_bonds": {"N to 4 Al and 1 Ni; O to 2 Al": 5, "N to 4 Al; O to 2 Al": 4, "N to 2 Al; O to 2 Al": 1}, "bonds_to_the_slab_Å": {"N–Al": "1.80 to 2.43", "N–Ni": "1.93 to 2.10", "O–Al": "1.82 to 1.95"}, "to_the_nearest_other_copy_Å": "2.55 to 2.76", "mean_bader_charge_e": -2.46, "work_function_eV": 5.45, "largest_move_of_a_slab_atom_Å": 0.79, "the_last_copy_is_bonded": "N to 4 Al; O to 2 Al", "the_last_copy's_wavenumbers_cm-1": "241 352 444 473 639 678", "structure_Å": "N 10.17 0.48 0.47; O 9.91 1.73 1.39; N -3.29 6.06 0.50; O -3.57 7.15 1.54; N 0.96 1.92 0.35; O 1.24 0.78 1.40; N -0.71 9.85 0.39; O -1.86 9.67 1.37; N -0.88 7.04 0.47; O 0.35 7.23 1.37; N 6.14 2.96 0.70; O 7.39 3.35 1.45; N -0.11 4.35 0.50; O 1.04 4.58 1.56; N 3.79 2.06 0.31; O 3.51 3.07 1.51; N 4.39 8.09 0.96; O 5.82 8.34 1.23; N 7.33 0.46 0.38; O 7.47 -0.63 1.54"}}, {"copies": 11, "per_nm²": 9.1, "each_further_copy_eV": {"rev-vdW-DF2": -3.64, "r²SCAN+rVV10": -3.83, "optB88-vdW": -3.79, "RPBE": -2.53, "range": "1.30 eV, 38% of their mean size (0.19 eV without RPBE)", "signs": "agree"}, "mean_of_all_copies_eV": {"rev-vdW-DF2": -3.66, "r²SCAN+rVV10": -3.84, "optB88-vdW": -3.8, "RPBE": -2.68}, "in_rev-vdW-DF2": {"copies_by_their_bonds": {"N to 4 Al and 1 Ni; O to 2 Al": 6, "N to 4 Al; O to 2 Al": 5}, "bonds_to_the_slab_Å": {"N–Al": "1.84 to 2.42", "N–Ni": "1.93 to 2.00", "O–Al": "1.83 to 1.89"}, "to_the_nearest_other_copy_Å": "2.57 to 2.63", "mean_bader_charge_e": -2.46, "work_function_eV": 5.57, "largest_move_of_a_slab_atom_Å": 0.8, "the_last_copy_is_bonded": "N to 4 Al and 1 Ni; O to 2 Al", "the_last_copy's_wavenumbers_cm-1": "330 423 486 501 697 790", "structure_Å": "N -0.77 7.01 0.49; O 0.46 7.21 1.39; N 1.73 10.81 0.37; O 1.97 9.68 1.49; N 3.71 2.01 0.35; O 3.42 2.96 1.60; N -3.18 6.12 0.43; O -3.44 7.12 1.61; N 0.90 1.89 0.36; O 1.16 0.76 1.37; N 6.11 3.00 0.59; O 7.32 3.35 1.46; N 4.71 8.35 0.44; O 5.78 8.54 1.58; N 10.09 0.62 0.51; O 9.85 1.85 1.44; N -0.05 4.33 0.45; O 1.07 4.53 1.52; N 5.96 5.83 0.37; O 4.79 5.57 1.33; N 4.85 -0.49 0.41; O 3.69 -0.73 1.36"}}, {"copies": 12, "per_nm²": 9.9, "mean_of_all_copies_eV": {"rev-vdW-DF2": -3.42, "r²SCAN+rVV10": -3.59, "optB88-vdW": -3.56, "RPBE": -2.49}, "in_rev-vdW-DF2": {"copies_by_their_bonds": {"N to 4 Al and 1 Ni; O to 2 Al": 6, "N to 4 Al; O to 2 Al": 5, "N to 1 Al": 1}, "bonds_to_the_slab_Å": {"N–Al": "1.84 to 2.45", "N–Ni": "1.93 to 1.98", "O–Al": "1.82 to 1.89"}, "to_the_nearest_other_copy_Å": "2.56 to 3.03", "mean_bader_charge_e": -2.28, "work_function_eV": 5.62, "moment_of_the_cell_μB": 1.39, "largest_move_of_a_slab_atom_Å": 0.99, "the_last_copy_is_bonded": "N to 1 Al", "the_last_copy's_wavenumbers_cm-1": "49 66 127 205 319 1645", "structure_Å": "N -0.77 7.03 0.47; O 0.43 7.35 1.34; N 1.70 10.79 0.53; O 2.07 9.61 1.53; N 3.78 1.99 0.54; O 3.34 3.04 1.61; N -3.18 6.13 0.40; O -3.45 7.11 1.59; N 0.92 1.91 0.36; O 1.18 0.78 1.37; N 6.15 2.95 0.58; O 7.38 3.38 1.46; N 4.74 8.31 0.46; O 5.80 8.54 1.60; N 10.11 0.60 0.50; O 9.85 1.83 1.42; N -0.05 4.35 0.45; O 1.01 4.66 1.58; N 5.98 5.80 0.35; O 4.81 5.48 1.27; N -0.74 9.88 0.40; O -1.90 9.55 1.35; N 5.48 1.17 2.94; O 6.29 1.14 3.80"}}, {"copies": 13, "per_nm²": 10.8, "mean_of_all_copies_eV": {"rev-vdW-DF2": -3.21, "r²SCAN+rVV10": -3.37, "optB88-vdW": -3.34, "RPBE": -2.3}, "in_rev-vdW-DF2": {"copies_by_their_bonds": {"N to 4 Al and 1 Ni; O to 2 Al": 6, "N to 4 Al; O to 2 Al": 5, "N to 2 Al": 1, "N to 1 Al": 1}, "bonds_to_the_slab_Å": {"N–Al": "1.81 to 2.50", "N–Ni": "1.91 to 1.95", "O–Al": "1.83 to 1.89"}, "to_the_nearest_other_copy_Å": "2.55 to 3.05", "mean_bader_charge_e": -2.15, "work_function_eV": 5.77, "moment_of_the_cell_μB": 3.09, "largest_move_of_a_slab_atom_Å": 1.11, "the_last_copy_is_bonded": "N to 1 Al", "the_last_copy's_wavenumbers_cm-1": "35 48 120 190 321 1648", "structure_Å": "N -0.80 7.09 0.44; O 0.28 7.54 1.37; N 1.65 10.77 0.62; O 2.13 9.58 1.50; N 3.75 1.99 0.63; O 3.23 3.10 1.56; N -3.15 6.12 0.34; O -3.46 7.07 1.53; N 0.90 1.92 0.36; O 1.17 0.80 1.38; N 6.15 2.89 0.55; O 7.38 3.34 1.44; N 4.87 8.25 0.40; O 5.85 8.52 1.62; N 2.79 6.74 1.90; O 2.92 6.75 3.11; N 10.10 0.54 0.47; O 9.80 1.72 1.43; N -0.16 4.30 0.51; O 0.87 4.72 1.59; N 6.05 5.72 0.30; O 4.96 5.34 1.26; N -0.80 9.95 0.38; O -1.95 9.56 1.33; N 5.44 1.08 3.04; O 5.25 1.81 3.95"}}], "denser_layers": "The search stopped once further copies bound over 3.5 eV more weakly than a lone one on PET-MAD. The last rows may lie past any real saturation.", "unevenness": "In rev-vdW-DF2 these counts lie above patches of a thinner and a denser layer: 10 (0.35 eV a cell). Either the copies gather into islands, or the denser layer rebuilds the face, or the cell or the search missed a lower arrangement.", "lower_structures": ["In rev-vdW-DF2, with 7 in the cell, a start in which a copy broke up ended 3.00 eV a cell lower, so that layer is at best metastable.", "In rev-vdW-DF2, with 10 in the cell, a start in which a copy broke up ended 2.73 eV a cell lower, so that layer is at best metastable."], "whether_the_methods_agree_on_further_copies": {"margin_eV": 0.05, "on_each_member's_sign": {"agree": 3, "disagree": 0}, "on_each_pair's_order": {"agree": 3, "disagree": 0}}, "doubts": ["Some of these results are doubtful; see the notes after them."], "notes_on_the_results": {"doubts": ["With 7, 12, 13 in the cell, atoms of the slab move by up to 1.1 Å, which the listed structures don't show. So those energies include a lifting of atoms or a rebuilding of the face, which wasn't searched for itself. They can lie several eV a cell above the lowest, so no further copy's energy is listed between such a row and the next."]}, "run_times": ["a search for a fragment's layers with the learned potential PET-MAD (120 atoms): 4,127 s on 16 vCPUs (AMD EPYC).", "anneals by molecular dynamics, and relaxations with a learned potential, and not DFT, 7 runs (92 to 116 atoms): 99 to 142 s each on one shared H100.", "relaxations with a learned potential, and not DFT, 7 runs (92 to 116 atoms): 1 to 2 s each on one shared H100.", "rev-vdW-DF2 relaxation of a slab in our DFT code, 30 runs (90 to 116 atoms): 31 to 545 s each on 16 vCPUs (AMD EPYC, Intel Xeon).", "rev-vdW-DF2 single point on a slab in our DFT code, with a search for lower electronic states, 9 runs (90 to 116 atoms): 43 to 805 s each on 16 vCPUs (AMD EPYC, Intel Xeon).", "r²SCAN+rVV10 single point on a slab in our DFT code, with a search for lower electronic states, 6 runs (90 to 112 atoms): 135 to 489 s each on 16 vCPUs (AMD EPYC, Intel Xeon).", "optB88-vdW single point on a slab in our DFT code, with a search for lower electronic states, 6 runs (90 to 112 atoms): 32 to 171 s each on 16 vCPUs (AMD EPYC, Intel Xeon).", "RPBE single point on a slab in our DFT code, with a search for lower electronic states, 6 runs (90 to 112 atoms): 31 to 131 s each on 16 vCPUs (AMD EPYC, Intel Xeon).", "rev-vdW-DF2 force constants of an adsorbate by finite differences in our DFT code, 7 runs (92 to 116 atoms): 168 to 912 s each on 16 vCPUs (AMD EPYC, Intel Xeon).", "rev-vdW-DF2 single point on a slab in our DFT code, with a search for lower electronic states, 2 runs (114 to 116 atoms): 221 to 459 s each on 32 vCPUs (AMD EPYC, Intel Xeon).", "r²SCAN+rVV10 single point on a slab in our DFT code, with a search for lower electronic states, 2 runs (114 to 116 atoms): 836 to 2,397 s each on 32 vCPUs (Intel Xeon).", "optB88-vdW single point on a slab in our DFT code, with a search for lower electronic states, 2 runs (114 to 116 atoms): 244 to 260 s each on 32 vCPUs (Intel Xeon).", "RPBE single point on a slab in our DFT code, with a search for lower electronic states, 2 runs (114 to 116 atoms): 181 to 367 s each on 32 vCPUs (Intel Xeon)."]}